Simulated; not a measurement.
{"formula": "VTeF2", "space_group": "P2/c", "property": "electric field gradients and quadrupole couplings", "method": {"name": "r²SCAN+U+rVV10 (U = 1 eV on V)", "program": "dft", "known_error": "In our tests on 74 crystals, none a known magnet or with a U, 83 quadrupole couplings lay typically 10% from the measured ones, but small ones can be far off, and in four salts with nearly degenerate d orbitals Fe's Mössbauer splittings were mostly 1.6 to 3 times too large."}, "notes": ["The gradients are for atoms at rest. Vzz is the tensor's principal value of largest size. A coupling is the size of eQVzz/h, for the isotope's tabulated quadrupole moment Q (Stone, IAEA, INDC(NDS)-0833, 2021).", "Spin–orbit coupling is left out, which can move the gradients at and beside Te. In our tests it moved some heavy elements' by next to nothing, and Bi's in Bi₂Se₃ by over half.", "The gradients are those of the magnetic state, whose order, uneven filling of the orbitals or slight distortion can give a site a gradient or an asymmetry that the structure's symmetry forbids. Where it makes a site's atoms differ, the largest is given. An NQR line leaves out the hyperfine field of that order, which would split it.", "The remaining notes are on the crystal's structure and ground state.", "r²SCAN+U+rVV10 can choose the wrong magnetic order, or give one to a crystal that really has none.", "With a U, an order of the d orbitals can distort a crystal far more than it really does."], "caution": "Some of these results are doubtful; see the notes after them.", "structure": {"cell": {"a": 8.211, "b": 3.097, "c": 5.831, "beta": 95.02}, "sites": [["V", "2e", 0, 0.2456, 0.25], ["Te", "2f", 0.5, 0.0088, 0.25], ["F", "4g", 0.1151, 0.2557, 0.9398]], "relaxed_in": "r²SCAN+U+rVV10 (U = 1 eV on V)", "starting_structure": "a calculated one from the Alexandria database"}, "values": {"sites": {"V": {"Vzz_1e21_V_per_m2": 2.22, "asymmetry": 0.02, "Vzz_axis": "at 77° to its shortest bond (to F)", "isotope": "51V", "quadrupole_coupling_size_MHz": 2.79, "highest_NQR_line_MHz": 0.597}, "Te": {"Vzz_1e21_V_per_m2": -60.6, "asymmetry": 0.12}, "F": {"Vzz_1e21_V_per_m2": -4.47, "asymmetry": 0.42}}}, "ground_state": {"method": "r²SCAN+U+rVV10", "program": "dft", "energy_above_hull_meV_per_atom": 147, "magnetic_order": "antiferromagnetic"}, "notes_on_the_results": {"notes": ["By Löwdin's projections, V's d orbitals hold 3.47 electrons, and dxy + dx²−y² − (dxz + dyz)/2 − dz² is −0.11, with z along the axis of Vzz. These counts move charge from anions to cations, so they compare only between sites with like neighbours, and to about 0.03 electron. A positive imbalance makes Vzz more positive, but uneven p orbitals, which aren't counted, often outweigh it.", "At Te and F, a coarser mesh of k-points may change the gradient by up to a quarter, or by 0.04 × 10²¹ V/m² where it is small.", "The remaining notes are on the crystal's structure and ground state.", "The crystal's relaxation began in space group R-3m with 4 atoms in the primitive cell, and didn't keep that symmetry.", "The electrons with a U may settle in several states, and this is the lowest that a search found in this cell.", "The crystal comes out as a metal with its U, which suits insulators: a U favours moments, and an order of charges or orbitals that would open a gap can be missed."]}, "run_times": {"this_property": ["r²SCAN+U+rVV10 single point with electric field gradients, 2 runs (16 atoms, spin-polarised): 52 s (288 k-points) and 91 s (648 k-points) on 16 vCPUs (AMD EPYC).", "r²SCAN+U+rVV10 single point (16 atoms, 864 k-points, spin-polarised): 2.4 min on 16 vCPUs (AMD EPYC).", "Together these used 77 vCPU-minutes."]}}